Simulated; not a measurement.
{"formula": "Na3Tl2US6", "space_group": "C2/m", "property": "band gap", "method": {"name": "HSE06, without phonons or spin–orbit coupling", "program": "dft", "known_error": "In our tests HSE06 left no gap in two magnets that are measured to have one of about 1 eV or more."}, "notes": ["The calculation keeps the crystal's symmetry, so it could miss a gap that needs orbitals or charges to order, or atoms to pair.", "The remaining notes are on the crystal's structure and ground state.", "A partly filled 5f shell has several states in r²SCAN, and a calculation can end in one that is up to 0.1 eV per atom above the lowest, with another gap and another ranking of the magnetic orders.", "The ground state's moments on uranium are the spins alone, without the orbital moments that spin–orbit coupling brings. The real moments on uranium, and their order, may be quite different, or they may vanish.", "r²SCAN puts the filled 5f levels of uranium too high and the empty ones too low, which can close a gap, and then makes its magnetic order unreliable.", "r²SCAN can give a metal moments that are too large, or that the real one lacks, and can choose the wrong order."], "caution": "Some of these results are doubtful; see the notes after them.", "values": {"band_gap_eV": 0.0, "sizes_of_the_largest_moments_within_atomic_spheres_μB": {"U": 1.13}}, "structure": {"cell": {"a": 7.204, "b": 12.405, "c": 6.925, "beta": 110.86}, "sites": [["Na", "2a", 0, 0, 0], ["Na", "4g", 0, 0.3251, 0], ["Tl", "4h", 0, 0.166, 0.5], ["U", "2d", 0, 0.5, 0.5], ["S", "4i", 0.2859, 0, 0.7289], ["S", "8j", 0.2258, 0.3519, 0.7367]], "relaxed_in": "r²SCAN", "starting_structure": "a calculated one from the Alexandria database"}, "ground_state": {"method": "r²SCAN", "program": "dft", "energy_above_hull_meV_per_atom": 81, "band_gap_eV": 0.0, "band_gap_with_spin_orbit_eV": 0.0, "magnetic_order": "ferromagnetic", "kind_of_order_is_decided_in_this_method": false}, "notes_on_the_results": {"notes": ["The valence and conduction bands overlap, by at least 0.35 eV.", "Neither spin has a gap at the Fermi level in HSE06.", "HSE06's state is the lower of two that were found with the d or f orbitals filled differently, by 14 meV per atom.", "The remaining notes are on the crystal's structure and ground state.", "The magnetic order is undecided, since the lowest states are too close to rank with confidence.", "Spin–orbit coupling takes the ground state's density of states at the Fermi level from 0.20 to 0.34 per eV per atom.", "Spin–orbit coupling takes the ground state's largest spin moment from 0.63 to 0.44 μB."]}, "run_times": {"this_property": ["HSE06 single point with band energies (12 atoms, 4×4×4 k-mesh, bands at 9 k-points, spin-polarised): 11 min on 16 vCPUs (Intel Xeon).", "HSE06 single point with band energies (12 atoms, 4×4×4 k-mesh, bands at 9 k-points, spin-polarised): 7.3 min on 32 vCPUs (Intel Xeon).", "PBEsol+U single point, 4 runs (12 atoms, 12 k-points, spin-polarised): 12 to 79 s each on 4 vCPUs, summing to 2.3 min.", "PBEsol+U search for the lowest filling of the orbitals (12 atoms, 12 k-points, spin-polarised, light settings): 3.0 min on 4 vCPUs (Intel Xeon).", "Together these used 7.3 vCPU-hours."]}}